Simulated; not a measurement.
{"fragment": "H", "formula": "H", "covered_by": "N(CH3)2*, 3 in the cell, or 2.9 a nm²", "face": "IrAl(110)", "about": "Part of a network of reactions for the thermal atomic layer deposition of IrAl on itself. The slab was cut from the crystal at rev-vdW-DF2's lattice (a = 3.006 Å), and is 6.5 Å thick, with its lowest 50% of atoms held and Al and Ir outermost. In rev-vdW-DF2 it had the lowest surface energy, by only 1 to 3%, of 8 endings of 5 low-index faces that aren't polar, each in its smallest cell, at chemical potentials midway between those of the film's equilibria with its two neighbouring solids. In rev-vdW-DF2's tests of this slab with Cl, CO and an adatom, a finer k-mesh than the energies' moved an energy of adsorption by up to 0.04 eV (2.2%), a wider cell (where the site was the same) by 0.02 eV (1.0%), and more held layers by 0.08 eV (4.1%), where the percentages are of those energies' mean size.", "method": "Plane-wave PAW DFT in our DFT code. rev-vdW-DF2 made the structures and vibrations, from starts that learned potentials proposed, and r²SCAN+rVV10, optB88-vdW and RPBE are single points on those structures. optB88-vdW is close kin to rev-vdW-DF2, so their agreement shows little. RPBE has no dispersion, so it binds large fragments too weakly, to the slab and to each other. A star marks what is adsorbed. Energies are electronic, with no zero-point energy unless they say so. PET-MAD ran with D3 dispersion. The slab is Al32Ir32, with its lowest 32 atoms held, in a cell of 1.02 nm² by 22.5 Å, with a dipole correction. Its k-mesh is 2×2 shifted for structures and 3×3 for energies, which are extrapolated from a Gaussian smearing of 0.2 eV. Each energy had a search for lower electronic states. rev-vdW-DF2's also tested for a magnet, and the other methods have spin only where it found one. In a bond or a structure the slab's atoms are marked (s) and the layer's (l), and z is from the slab's highest atom under the layer alone. Atoms count as bonded within 1.22 times the sum of their covalent radii plus 0.1 Å, and hollows of different stacking aren't told apart. Wavenumbers are with the slab held still, so by the reduced mass the stretch of a bond to one of its atoms is too low, by up to about half where that atom is much the lighter. The layer is held still too, so the stretch of a heavy atom's bond to one of its light atoms can be several times too low. The layer's copies are spectators, and whatever the equation names is added to them. Every structure has that same count, which stay whole on the slab but are arranged anew, and its energy is taken against the layer alone, as its own search arranged it, which needn't be the lowest way. What is added can squeeze the spectators into the rest of a small cell, which can cost more than on a wide face at this coverage. Only a metal atom that is added, bare or in a complex, may bond to spectators, and not if one of its ligands is their like. Any other bond to one counts as another species, and so as another step. Whether such a layer would form, or last at a process's temperature, isn't tested here.", "the_layer_alone_in_rev-vdW-DF2": {"copies_by_their_bonds": {"N to 1 Al and 1 Ir": 3}}, "known_errors": ["Against 9 binding energies of H, O and small molecules on Ru, Rh and Ir, derived from measurements, the mean absolute error was 0.33 eV (29% of the mean size) in rev-vdW-DF2, 0.49 (43%) in r²SCAN+rVV10, 0.33 (29%) in optB88-vdW and 0.29 (25%) in RPBE. In rev-vdW-DF2, all of them were too strong. RPBE's error is mostly that of NH₃ and two alkanes, which it binds too weakly or not at all. In rev-vdW-DF2, 7 differences between them of over 0.2 eV (0.61 on average) were 25% off, and 100% had the right sign. So rev-vdW-DF2 missed our pass mark (0.2 eV and 25%, with differences under 50% off and 85% right in sign). Trends between faces are barely tested. No measured case had a halogen, a precursor or a large ligand, or was on Mo or a compound.", "That check is of clean faces. Among spectators only two values were checked, water's binding among O on Ru and CO's barrier to burning among O on Rh (with 0.44 of a layer, against the measured 0.5), and the mean absolute error was 0.18 eV (20% of the mean size) in rev-vdW-DF2, 0.33 (37%) in r²SCAN+rVV10, 0.18 (21%) in optB88-vdW and 0.27 (30%) in RPBE. These are too few for a pass.", "A lower arrangement may exist. A fragment that is no step's reactant has seldom had such a start.", "Of 161 random states and tops on covered faces, a search twice as long from another seed found one lower by over 0.1 eV for 29 (18%), by 1.12 eV at most, and only a higher one for 25. It found one for 1 of the 2 that had none.", "In 14 random cases with no spin in the narrower cells, VASP's r²SCAN+rVV10 gave the saddles' heights over their two ends within 0.008 eV of this program's on average (1.0% of their mean size), and 0.04 eV at worst."], "search": "The learned potential PET-MAD relaxed 72 starts, and then 32 changes to the lowest. Some were set aside, as a spectator broke up (7 starts). Another learned potential relaxed the lowest again. DFT relaxed 5 of the proposed structures.", "reaction": "0.5 H2(g) → H*", "its_energy_eV": {"covered": {"rev-vdW-DF2": -0.72, "r²SCAN+rVV10": -0.88, "optB88-vdW": -0.67, "RPBE": -0.62, "range": "0.26 eV, 36% of their mean size (0.21 eV without RPBE)", "signs": "agree"}, "clean": {"rev-vdW-DF2": -0.62, "r²SCAN+rVV10": -0.73, "optB88-vdW": -0.57, "RPBE": -0.52}}, "rise_from_the_clean_face_eV": {"rev-vdW-DF2": -0.1, "r²SCAN+rVV10": -0.14, "optB88-vdW": -0.1, "RPBE": -0.1, "range": "0.04 eV, 36% of their mean size (0.04 eV without RPBE)", "signs": "agree"}, "in_rev-vdW-DF2": {"bonded": "H to 1 Ir", "bonded_on_the_clean_face": "H to 1 Ir", "bonds_to_the_slab_Å": {"H1–Ir(s)": [1.63]}, "bader_charge_e": -0.15, "work_function_eV": {"the_layer_alone": 3.7, "with_it": 3.65}, "wavenumbers_cm-1": "231 479 1998", "to_the_nearest_spectators_Å": ["H1–H(l) 3.09", "H1–H(l) 3.52", "H1–N(l) 4.05"], "structure_Å": "H1 0.00 0.00 1.25; Ir(s) -0.23 0.13 -0.36; H(l) -3.01 -0.29 1.86; H(l) -2.15 -2.76 1.70; N(l) -1.49 3.76 1.46"}, "run_times": ["a search for a fragment's layers with the learned potential PET-MAD (136 atoms): 3,803 s on 16 vCPUs (AMD EPYC).", "anneals by molecular dynamics, and relaxations with a learned potential, and not DFT (91 atoms): 115 s on one shared H100.", "relaxations with a learned potential, and not DFT, 2 runs (91 to 92 atoms): 1 to 2 s each on one shared H100.", "rev-vdW-DF2 relaxation of a slab in our DFT code, 10 runs (91 to 92 atoms): 55 to 295 s each on 16 vCPUs (AMD EPYC, Intel Xeon).", "rev-vdW-DF2 single point on a slab in our DFT code, with a search for lower electronic states, 4 runs (91 to 92 atoms): 17 to 305 s each on 16 vCPUs (AMD EPYC, Intel Xeon).", "a search for a fragment's poses with the learned potential PET-MAD (65 atoms): 64 s on 16 vCPUs (Intel Xeon).", "a search for a fragment's poses among spectators with the learned potential PET-MAD (92 atoms): 189 s on 16 vCPUs (AMD EPYC).", "r²SCAN+rVV10 single point on a slab in our DFT code, with a search for lower electronic states, 2 runs (91 to 92 atoms): 253 to 316 s each on 16 vCPUs (Intel Xeon).", "optB88-vdW single point on a slab in our DFT code, with a search for lower electronic states, 2 runs (91 to 92 atoms): 33 to 42 s each on 16 vCPUs (AMD EPYC, Intel Xeon).", "RPBE single point on a slab in our DFT code, with a search for lower electronic states, 2 runs (91 to 92 atoms): 20 to 26 s each on 16 vCPUs (AMD EPYC).", "rev-vdW-DF2 force constants of an adsorbate by finite differences in our DFT code (92 atoms): 54 s on 16 vCPUs (AMD EPYC)."]}